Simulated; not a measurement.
{"material": "Si/Si₀.₃₁₂₅Ge₀.₆₈₇₅ on Si(001)", "family": "junctions of silicon, germanium and tin", "design": {"substrate": "Si", "face": "001", "first": "Si", "second": "Si0.3125Ge0.6875"}, "junction": "Si/Si₀.₃₁₂₅Ge₀.₆₈₇₅ on Si(001)", "substrate": "Si", "face": "001", "method": "VASP. Each layer is strained to the substrate's lattice and relaxed in r²SCAN+rVV10. Its band edges are HSE06's, plus the shift that spin–orbit coupling gives the valence edge in r²SCAN. A superlattice of the two, relaxed in r²SCAN, lines them up. An alloy's conduction edge is the centre of its lowest unfolded valley. Its valence edge comes from the centre of its cell's three top levels, split again by the standard three-band formula, with its parents' calculated splitting under this strain and the cell's own strength of spin–orbit coupling.", "check_against_measurements": {"summary": "Against 19 measured junctions on (001), the barrier for holes missed by 0.10 eV on average, which passed narrowly. Most were measured by only one laboratory each, 17 have pure silicon as one side, and only three differ in tin, by up to 10%. The four barriers for electrons all join silicon to alloys with at most 35% germanium, so those in germanium-rich or tin alloys are unchecked, as are junctions of germanium with its tin alloys, the (110) face and the gaps.", "properties": {"barrier for holes": {"bar": "met", "least_change_taken_as_resolved": "0.2 eV"}, "barrier for electrons": {"bar": "missed, with only four measured junctions against the six needed, though those were 0.05 eV off on average", "least_change_taken_as_resolved": "0.2 eV"}}}, "limits": "The atoms are at rest and the interfaces abrupt. Each layer is taken as coherent and uniform, whether or not it could be grown so. This method's gaps are mostly too small, by up to about 0.3 eV in cubic III–V compounds, 0.5 in cubic II–VI ones and 0.9 in ZnO, so it can close a narrow gap that is really open. Against the centre of the top levels in cells of 256 atoms, in r²SCAN without spin–orbit coupling, an alloy's valence edge was mostly within 0.04 eV, but up to 0.12 too low in alloys of very unlike anions, whose highest, partly localised level lay up to 0.18 above it. The small cell also mixes the valleys, so the conduction edge can lie 0.3 eV above the cell's lowest level, and is then uncertain by about 0.1.", "definition": "A barrier is the step in energy that a carrier meets in passing from the first layer into the second, as the mean of the superlattice's two interfaces. For electrons it is the second layer's conduction edge less the first's, and for holes the first layer's valence edge less the second's.", "barriers_eV": {"HSE06": {"electrons": 0.244, "holes": -0.658}, "HSE06 with spin–orbit coupling": {"electrons": 0.244, "holes": -0.716}}, "alignment_as_calculated": "of type II, with electrons in the first layer and holes in the second, whose edges lie 0.41 eV apart", "first_layer": {"material": "Si", "cell": "four atoms", "unstrained_a_by_Vegards_law_A": 5.432, "mean_strain_in_plane_percent": 0.0, "strain_along_growth_axis_percent": 0.0, "mean_tensile_stress_in_plane_GPa": 0.0, "mean_bond_lengths_A": {"Si–Si": 2.352}, "band_gap_eV": {"HSE06": 1.138, "HSE06 with spin–orbit coupling": 1.123}, "HSE06_valleys_above_conduction_edge_eV": {"Δ": [-0.0, -0.0, 0.0], "X": [0.15, 0.15, 0.15], "L": [1.1, 1.1, 1.1, 1.1], "Γ": [2.18]}, "r2SCAN_splitting_of_top_two_valence_bands_eV": 0.0, "structure_before_relaxing": {"cell_A": [[3.841, 0.0, 0.0], [0.0, 3.841, 0.0], [0.0, 0.0, 5.432]], "symbols": ["Si", "Si", "Si", "Si"], "positions_A": [[0.0, 0.0, 0.679], [1.92, 0.0, 2.037], [1.92, 1.92, 3.395], [0.0, 1.92, 4.753]]}, "structure_after_relaxing": {"cell_A": [[3.841, 0.0, 0.0], [0.0, 3.841, 0.0], [0.0, 0.0, 5.432]], "symbols": ["Si", "Si", "Si", "Si"], "positions_A": [[0.0, 0.0, 0.679], [1.92, 0.0, 2.037], [1.92, 1.92, 3.395], [0.0, 1.92, 4.753]]}}, "second_layer": {"material": "Si0.3125Ge0.6875", "cell": "one special quasirandom structure of 32 atoms", "unstrained_a_by_Vegards_law_A": 5.582, "mean_strain_in_plane_percent": -2.69, "strain_along_growth_axis_percent": 1.75, "mean_tensile_stress_in_plane_GPa": -4.4, "mean_bond_lengths_A": {"Ge–Ge": 2.413, "Si–Ge": 2.374, "Si–Si": 2.338}, "band_gap_eV": {"HSE06": 0.724, "HSE06 with spin–orbit coupling": 0.651}, "HSE06_valleys_above_conduction_edge_eV": {"Δ": [0.0, 0.0, 0.39], "X": [0.15, 0.15, 0.49], "L": [0.43, 0.44, 0.44, 0.44], "Γ": [1.39]}, "splitting_of_top_two_valence_bands_from_its_parents_under_this_strain_eV": 0.117, "small_cells_own_highest_level_above_the_valence_edge_eV": 0.0, "structure_before_relaxing": {"cell_A": [[7.682, 0.0, 0.0], [0.0, 7.682, 0.0], [0.0, 0.0, 11.454]], "symbols": ["Si", "Si", "Ge", "Ge", "Si", "Ge", "Si", "Si", "Si", "Ge", "Ge", "Ge", "Ge", "Ge", "Si", "Ge", "Ge", "Ge", "Ge", "Si", "Ge", "Ge", "Ge", "Ge", "Ge", "Ge", "Ge", "Ge", "Ge", "Ge", "Si", "Si"], "positions_A": [[0.0, 0.0, 0.716], [1.92, 0.0, 2.148], [1.92, 1.92, 3.579], [0.0, 1.92, 5.011], [0.0, 0.0, 6.443], [1.92, 0.0, 7.874], [1.92, 1.92, 9.306], [0.0, 1.92, 10.738], [0.0, 3.841, 0.716], [1.92, 3.841, 2.148], [1.92, 5.762, 3.579], [0.0, 5.762, 5.011], [0.0, 3.841, 6.443], [1.92, 3.841, 7.874], [1.92, 5.762, 9.306], [0.0, 5.762, 10.738], [3.841, 0.0, 0.716], [5.762, 0.0, 2.148], [5.762, 1.92, 3.579], [3.841, 1.92, 5.011], [3.841, 0.0, 6.443], [5.762, 0.0, 7.874], [5.762, 1.92, 9.306], [3.841, 1.92, 10.738], [3.841, 3.841, 0.716], [5.762, 3.841, 2.148], [5.762, 5.762, 3.579], [3.841, 5.762, 5.011], [3.841, 3.841, 6.443], [5.762, 3.841, 7.874], [5.762, 5.762, 9.306], [3.841, 5.762, 10.738]]}, "structure_after_relaxing": {"cell_A": [[7.682, 0.0, 0.0], [0.0, 7.682, 0.0], [0.0, 0.0, 11.359]], "symbols": ["Si", "Si", "Ge", "Ge", "Si", "Ge", "Si", "Si", "Si", "Ge", "Ge", "Ge", "Ge", "Ge", "Si", "Ge", "Ge", "Ge", "Ge", "Si", "Ge", "Ge", "Ge", "Ge", "Ge", "Ge", "Ge", "Ge", "Ge", "Ge", "Si", "Si"], "positions_A": [[0.028, 0.023, 0.7], [1.899, 0.002, 2.099], [1.939, 1.891, 3.539], [0.004, 1.891, 4.998], [0.005, -0.007, 6.413], [1.894, 0.003, 7.843], [1.886, 1.915, 9.255], [0.03, 1.915, 10.676], [0.006, 3.817, 0.677], [1.895, 3.84, 2.102], [1.905, 5.791, 3.514], [0.01, 5.792, 4.992], [0.007, 3.849, 6.408], [1.92, 3.838, 7.867], [1.936, 5.767, 9.25], [0.004, 5.765, 10.655], [3.811, -0.029, 0.696], [5.784, 0.005, 2.093], [5.742, 1.917, 3.561], [3.835, 1.916, 4.964], [3.835, 0.026, 6.39], [5.787, -0.023, 7.817], [5.8, 1.912, 9.261], [3.813, 1.912, 10.627], [3.839, 3.872, 0.669], [5.79, 3.835, 2.096], [5.777, 5.764, 3.538], [3.832, 5.764, 4.958], [3.83, 3.813, 6.386], [5.759, 3.864, 7.843], [5.745, 5.772, 9.254], [3.837, 5.773, 10.607]]}}, "superlattice_before_relaxing": {"cell_A": [[7.682, 0.0, 0.0], [0.0, 7.682, 0.0], [0.0, 0.0, 33.335]], "symbols": ["Si", "Si", "Si", "Si", "Si", "Si", "Si", "Si", "Si", "Si", "Si", "Si", "Si", "Si", "Si", "Si", "Si", "Si", "Si", "Si", "Si", "Si", "Si", "Si", "Si", "Si", "Si", "Si", "Si", "Si", "Si", "Si", "Si", "Si", "Si", "Si", "Si", "Si", "Si", "Si", "Si", "Si", "Si", "Si", "Si", "Si", "Si", "Si", "Si", "Si", "Ge", "Ge", "Si", "Ge", "Si", "Si", "Si", "Ge", "Ge", "Ge", "Ge", "Ge", "Si", "Ge", "Ge", "Ge", "Ge", "Si", "Ge", "Ge", "Ge", "Ge", "Ge", "Ge", "Ge", "Ge", "Ge", "Ge", "Si", "Si", "Si", "Si", "Ge", "Ge", "Si", "Ge", "Ge", "Ge", "Ge", "Ge", "Ge", "Si", "Ge", "Ge", "Ge", "Ge"], "positions_A": [[0.0, 0.0, 0.679], [1.92, 0.0, 2.037], [1.92, 1.92, 3.395], [0.0, 1.92, 4.753], [0.0, 0.0, 6.111], [1.92, 0.0, 7.469], [1.92, 1.92, 8.827], [0.0, 1.92, 10.185], [0.0, 0.0, 11.543], [1.92, 0.0, 12.901], [1.92, 1.92, 14.259], [0.0, 1.92, 15.617], [0.0, 3.841, 0.679], [1.92, 3.841, 2.037], [1.92, 5.762, 3.395], [0.0, 5.762, 4.753], [0.0, 3.841, 6.111], [1.92, 3.841, 7.469], [1.92, 5.762, 8.827], [0.0, 5.762, 10.185], [0.0, 3.841, 11.543], [1.92, 3.841, 12.901], [1.92, 5.762, 14.259], [0.0, 5.762, 15.617], [3.841, 0.0, 0.679], [5.762, 0.0, 2.037], [5.762, 1.92, 3.395], [3.841, 1.92, 4.753], [3.841, 0.0, 6.111], [5.762, 0.0, 7.469], [5.762, 1.92, 8.827], [3.841, 1.92, 10.185], [3.841, 0.0, 11.543], [5.762, 0.0, 12.901], [5.762, 1.92, 14.259], [3.841, 1.92, 15.617], [3.841, 3.841, 0.679], [5.762, 3.841, 2.037], [5.762, 5.762, 3.395], [3.841, 5.762, 4.753], [3.841, 3.841, 6.111], [5.762, 3.841, 7.469], [5.762, 5.762, 8.827], [3.841, 5.762, 10.185], [3.841, 3.841, 11.543], [5.762, 3.841, 12.901], [5.762, 5.762, 14.259], [3.841, 5.762, 15.617], [0.028, 0.023, 16.996], [1.899, 0.002, 18.395], [1.939, 1.891, 19.835], [0.004, 1.891, 21.294], [0.005, 7.675, 22.709], [1.894, 0.003, 24.139], [1.886, 1.915, 25.551], [0.03, 1.915, 26.972], [0.006, 3.817, 16.973], [1.895, 3.84, 18.398], [1.905, 5.791, 19.81], [0.01, 5.792, 21.288], [0.007, 3.849, 22.704], [1.92, 3.838, 24.163], [1.936, 5.767, 25.546], [0.004, 5.765, 26.951], [3.811, 7.653, 16.992], [5.784, 0.005, 18.389], [5.742, 1.917, 19.857], [3.835, 1.916, 21.26], [3.835, 0.026, 22.686], [5.787, 7.659, 24.113], [5.8, 1.912, 25.557], [3.813, 1.912, 26.923], [3.839, 3.872, 16.965], [5.79, 3.835, 18.392], [5.777, 5.764, 19.834], [3.832, 5.764, 21.254], [3.83, 3.813, 22.682], [5.759, 3.864, 24.139], [5.745, 5.772, 25.55], [3.837, 5.773, 26.903], [0.028, 0.023, 28.355], [1.899, 0.002, 29.754], [1.939, 1.891, 31.194], [0.004, 1.891, 32.653], [0.006, 3.817, 28.332], [1.895, 3.84, 29.757], [1.905, 5.791, 31.169], [0.01, 5.792, 32.647], [3.811, 7.653, 28.351], [5.784, 0.005, 29.748], [5.742, 1.917, 31.217], [3.835, 1.916, 32.619], [3.839, 3.872, 28.325], [5.79, 3.835, 29.751], [5.777, 5.764, 31.193], [3.832, 5.764, 32.613]]}, "superlattice_after_relaxing": {"cell_A": [[7.682, 0.0, 0.0], [0.0, 7.682, 0.0], [0.0, 0.0, 33.335]], "symbols": ["Si", "Si", "Si", "Si", "Si", "Si", "Si", "Si", "Si", "Si", "Si", "Si", "Si", "Si", "Si", "Si", "Si", "Si", "Si", "Si", "Si", "Si", "Si", "Si", "Si", "Si", "Si", "Si", "Si", "Si", "Si", "Si", "Si", "Si", "Si", "Si", "Si", "Si", "Si", "Si", "Si", "Si", "Si", "Si", "Si", "Si", "Si", "Si", "Si", "Si", "Ge", "Ge", "Si", "Ge", "Si", "Si", "Si", "Ge", "Ge", "Ge", "Ge", "Ge", "Si", "Ge", "Ge", "Ge", "Ge", "Si", "Ge", "Ge", "Ge", "Ge", "Ge", "Ge", "Ge", "Ge", "Ge", "Ge", "Si", "Si", "Si", "Si", "Ge", "Ge", "Si", "Ge", "Ge", "Ge", "Ge", "Ge", "Ge", "Si", "Ge", "Ge", "Ge", "Ge"], "positions_A": [[0.0, 0.004, 0.718], [1.93, 0.004, 2.05], [1.924, 1.921, 3.407], [-0.001, 1.921, 4.757], [-0.001, -0.002, 6.111], [1.92, -0.0, 7.469], [1.921, 1.921, 8.825], [-0.001, 1.921, 10.178], [0.0, -0.001, 11.53], [1.916, -0.001, 12.888], [1.914, 1.921, 14.239], [0.004, 1.916, 15.614], [0.006, 3.837, 0.707], [1.928, 3.836, 2.047], [1.926, 5.76, 3.399], [-0.001, 5.761, 4.751], [-0.0, 3.842, 6.111], [1.92, 3.841, 7.469], [1.921, 5.761, 8.825], [-0.001, 5.761, 10.177], [-0.002, 3.842, 11.533], [1.916, 3.842, 12.888], [1.908, 5.761, 14.243], [0.005, 5.766, 15.629], [3.841, 0.023, 0.68], [5.752, 0.004, 2.049], [5.758, 1.923, 3.404], [3.842, 1.921, 4.762], [3.842, -0.001, 6.114], [5.762, -0.0, 7.469], [5.761, 1.92, 8.824], [3.842, 1.921, 10.182], [3.841, -0.0, 11.538], [5.767, -0.001, 12.889], [5.769, 1.915, 14.248], [3.837, 1.917, 15.576], [3.835, 3.817, 0.673], [5.754, 3.837, 2.037], [5.756, 5.759, 3.396], [3.841, 5.761, 4.759], [3.841, 3.842, 6.115], [5.762, 3.841, 7.469], [5.761, 5.761, 8.824], [3.842, 5.761, 10.182], [3.843, 3.841, 11.541], [5.766, 3.842, 12.898], [5.775, 5.767, 14.252], [3.837, 5.766, 15.576], [0.024, 0.009, 16.99], [1.897, 0.01, 18.388], [1.935, 1.89, 19.838], [0.004, 1.89, 21.3], [0.006, 7.674, 22.713], [1.894, 0.003, 24.142], [1.885, 1.915, 25.554], [0.032, 1.914, 26.977], [0.001, 3.832, 16.968], [1.891, 3.832, 18.395], [1.907, 5.793, 19.801], [0.011, 5.793, 21.286], [0.009, 3.85, 22.708], [1.92, 3.838, 24.168], [1.936, 5.767, 25.549], [0.005, 5.766, 26.954], [3.813, 7.683, 16.981], [5.784, 0.007, 18.391], [5.744, 1.916, 19.863], [3.834, 1.916, 21.261], [3.835, 0.027, 22.688], [5.787, 7.658, 24.116], [5.802, 1.911, 25.561], [3.812, 1.91, 26.925], [3.841, 3.841, 16.967], [5.792, 3.834, 18.398], [5.774, 5.765, 19.836], [3.83, 5.764, 21.255], [3.829, 3.813, 22.684], [5.759, 3.865, 24.142], [5.746, 5.772, 25.553], [3.837, 5.774, 26.902], [0.03, 0.022, 28.359], [1.898, 0.0, 29.76], [1.945, 1.895, 31.193], [0.005, 1.917, 32.645], [0.007, 3.817, 28.334], [1.898, 3.841, 29.757], [1.906, 5.787, 31.179], [0.004, 5.766, 32.659], [3.81, 7.651, 28.354], [5.785, 0.006, 29.751], [5.736, 1.921, 31.216], [3.835, 1.917, 32.633], [3.838, 3.873, 28.322], [5.788, 3.835, 29.748], [5.777, 5.761, 31.193], [3.838, 5.764, 32.628]]}, "run_times": ["r²SCAN+rVV10 relaxation of a strained layer in VASP, 2 runs (4 to 32 atoms): 43 to 1,117 s each on 16 vCPUs (AMD EPYC).", "r²SCAN and HSE06 levels of a strained layer in VASP, 2 runs (4 to 32 atoms): 32 to 1,889 s each on 16 vCPUs (AMD EPYC, Intel Xeon).", "r²SCAN levels of a strained layer, without and with spin–orbit coupling, in VASP, 2 runs (4 to 32 atoms): 29 to 859 s each on 16 vCPUs (AMD EPYC, Intel Xeon).", "r²SCAN relaxation of the superlattice in VASP (96 atoms): 293 s on 60 vCPUs (AMD EPYC)."]}